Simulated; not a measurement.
{"formula": "K3Li2AuF9", "space_group": "C2/m", "property": "magnetic ground state among collinear orders", "method": {"name": "r²SCAN", "program": "dft", "known_error": "On insulators without a U in our tests, it told rightly whether a magnet has a net moment or is an antiferromagnet in 124 of 135, missed measured ordered moments by 0.4 μB on average, and gave an order to 9 of 22 that really have none. Its competing phases and elements may have used any of our builds. Put on one zero, their energies agreed within 0.13 meV per atom in nine of ten, but about one magnetic run in fifty ended in another state."}, "notes": ["The moments are spins alone, and a site's is that within a sphere whose radius is about 0.4 of its atom's shortest bond.", "A label such as F4 counts that element's sites, in the structure's order.", "The values with spin–orbit coupling rest on a further run, with no atom moved and the spins started along c. All the others leave it out."], "caution": "Some of these results are doubtful; see the notes after them.", "values": {"magnetic_order": "antiferromagnetic", "kind_of_order_is_decided_in_this_method": true, "net_moment_μB_per_formula_unit": 0.0, "site_moments_μB": {"Au": [0.41, -0.41], "F4": [0.13, -0.13]}, "with_spin_orbit": {"sizes_of_spin_moments_μB": {"Au": 0.4}}, "without_it_on_the_same_k_points": {"sizes_of_spin_moments_μB": {"Au": 0.41}}, "list_of_orders_from_another_structure_or_filling": [{"order": "the ground state's order (spins opposed in half of the Au–Au pairs at 5.73 Å, all at 5.75 Å and none at 7.26 Å)", "energy_meV_per_magnetic_atom": -7.1}, {"order": "spins opposed in none of the Au–Au pairs at 5.73 Å, none at 5.75 Å and all at 7.26 Å", "energy_meV_per_magnetic_atom": -0.1}, {"order": "parallel spins", "energy_meV_per_magnetic_atom": 0}, {"order": "spins opposed in all of the Au–Au pairs at 5.73 Å, none at 5.75 Å and all at 7.26 Å", "energy_meV_per_magnetic_atom": 1.0}]}, "structure": {"cell": {"a": 9.904, "b": 5.749, "c": 7.257, "beta": 90.79}, "sites": [["K", "2a", 0, 0, 0], ["K", "4i", 0.3376, 0, 0.2936], ["Li", "4i", 0.3342, 0, 0.8889], ["Au", "2c", 0, 0, 0.5], ["F", "2b", 0, 0.5, 0], ["F", "4e", 0.25, 0.25, 0], ["F", "4i", 0.1489, 0, 0.6713], ["F", "8j", 0.0932, 0.2511, 0.3465]], "relaxed_in": "r²SCAN", "starting_structure": "a calculated one from the Alexandria database"}, "ground_state": {"method": "r²SCAN", "program": "dft", "energy_above_hull_meV_per_atom": 31}, "notes_on_the_results": {"notes": ["By their coarse meshes of k-points, the list's energies can be several meV off.", "The runs in the list of orders had another structure, spin state or filling of the orbitals than the ground state, so their energies don't measure the coupling of its spins.", "The crystal's relaxation began in space group P-3m1 with 15 atoms in the primitive cell, and didn't keep that symmetry.", "Spins are opposed in half of the Au–Au pairs at 5.73 Å and in all at 5.75 Å. The spins form alternating (110) layers, 5.0 Å apart.", "This is the lowest state found from 13 collinear starts. The list's distances and energies, per Au, are from rougher runs with fewer k-points, on one structure close to the final one. With the two compared states relaxed and with the full k-points, this state lies 7.1 meV per Au below parallel spins. The list leaves out further states, from +1.1 up.", "The starting structure's symmetry leaves electrons in a partly filled degenerate level, so strains that split it were tried too, and led to this state.", "Parallel spins gain 125 meV per Au on leaving the crystal's symmetry, under which the electrons share a degenerate level's orbitals equally. That comes from filling some of those orbitals rather than others, together with the distortion, and mostly from the filling if the atoms hardly move. The comparison of the orders allows for it.", "Without a U, the gap in r²SCAN of a compound with moments on an open d shell can be several times too narrow."]}}